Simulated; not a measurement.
{"formula": "VOF", "space_group": "C2", "property": "refractive index and optical absorption", "method": {"name": "r²SCAN+U by independent particles, moved to HSE06's gap, without excitons, local fields, phonons or spin–orbit coupling", "program": "dft", "known_error": "We have no test on magnets, and in our tests on 54 other crystals with direct gaps over 1.2 eV, it missed the refractive index measured below the gap by 3% on average."}, "notes": ["HSE06 can hold up moments and open a false gap in a compound that is really a metal, as many with one d electron or a mixed valence are.", "The onsets share the error of HSE06's gap. In our tests on seven magnetic oxides of Ti or V, HSE06's gap was 0.9 to 2.2 eV wider than the measured one.", "The remaining notes are on the crystal's structure and ground state.", "In our tests on oxides, the gap in r²SCAN with a U missed measured ones by 0.5 eV on average, and was about as often too wide as too narrow.", "r²SCAN+U can choose the wrong magnetic order, or give one to a crystal that really has none."], "caution": "Some of these results are doubtful; see the notes after them.", "structure": {"cell": {"a": 6.538, "b": 6.564, "c": 12.294, "beta": 90.05}, "sites": [["V", "2a", 0, 0, 0], ["V", "2b", 0, 0.0611, 0.5], ["V", "4c", 0.0009, 0.061, 0.2492], ["V", "4c", 0.03, 0.5223, 0.6254], ["V", "4c", 0.0303, 0.5311, 0.1247], ["O", "2a", 0, 0.7124, 0], ["O", "2b", 0, 0.3448, 0.5], ["O", "4c", 0.0014, 0.3474, 0.2492], ["O", "4c", 0.1818, 0.0298, 0.8755], ["O", "4c", 0.185, 0.0367, 0.3745], ["F", "2a", 0, 0.3212, 0], ["F", "2b", 0, 0.7381, 0.5], ["F", "4c", 0.0017, 0.74, 0.2499], ["F", "4c", 0.2098, 0.0291, 0.1249], ["F", "4c", 0.211, 0.0527, 0.6254]], "relaxed_in": "r²SCAN+U (U = 1 eV on V)", "starting_structure": "a calculated one from the Alexandria database"}, "values": {"refractive_index_at_long_wavelengths": 2.08, "electronic_permittivity": 4.33, "refractive_index_at_589_nm": 2.33, "refractive_index_at_589_nm_by_polarisation": {"at 10° from a": 2.27, "at 10° from c": 2.36, "along b": 2.37}, "birefringence_at_long_wavelengths": 0.054, "birefringence_at_589_nm": 0.098, "abbe_number": null, "onset_of_direct_absorption_at_1_per_μm_eV": 2.23, "onset_above_band_gap_eV": 0.01, "onset_of_direct_absorption_at_10_per_μm_eV": 2.44, "direct_absorption_at_589_nm_per_μm": 0, "efficiency_of_an_ideal_solar_cell_0.5_μm_thick_by_direct_absorption_percent": 17.7}, "ground_state": {"method": "r²SCAN+U", "program": "dft", "energy_above_hull_meV_per_atom": 7, "magnetic_order": "ferromagnetic"}, "notes_on_the_results": {"notes": ["Every transition is moved up by 1.42 eV, which makes the least direct gap 2.23 eV, as in HSE06. That is also its band gap.", "The transition across r²SCAN+U's least direct gap, at Γ, is weak: its Kane energy 2|p|²/m is 0.07 eV, as a mean over polarisations. That is summed over the 2 transitions within about 0.03 eV of the lowest. The first transition at that point whose mean Kane energy is 1 eV or more lies 2.76 eV higher.", "The polarisations' onsets lie close together: their spread, from where one reaches 1 per μm to where all do, is 0.05 eV.", "Up to 9 eV, the mean ε₂, smoothed by 0.1 eV, has peaks of 2.3 at 3.0 eV, 3.3 at 5.2 eV and 3.2 at 6.4 eV.", "The mean index rises by 0.0931 from 656 to 486 nm, for an Abbe number of 14.4, which doesn't count, since the crystal absorbs at or near those wavelengths.", "Sunlight (AM1.5G) offers 10.2 mA/cm² above the band gap of 2.23 eV, of which a film 500 nm thick on a mirror, with no reflection at its front, absorbs 10.0. With only the radiative loss of a perfect absorber with that gap, a film's efficiency would be 17.7%. That is as uncertain as the absorption near the edge.", "The shift exceeds the gap that it corrects, so the strength of the absorption near the edge is uncertain. Where that absorption is strong, the index is uncertain too, even at long wavelengths. In a magnet one shift for all transitions is crude, and those within an ion's own shell, which colour many such crystals, are missing.", "The remaining notes are on the crystal's structure and ground state.", "The crystal lies 7 meV per atom above another structure of this formula, one from our own calculations in space group Pmn2_1."]}, "run_times": {"this_property": ["HSE06 single point with band energies (24 atoms, 36 k-points, bands at 3 k-points, spin-polarised): 3.4 min on 16 vCPUs (Intel Xeon).", "r²SCAN+U single point with independent-particle optics (24 atoms, 144 k-points, 214 bands, k·p interpolation between the k-points, spin-polarised): 85 s on 16 vCPUs (AMD EPYC).", "r²SCAN+U single point with independent-particle optics (24 atoms, 144 k-points, 1 k-point for the optics, 70 empty bands, spin-polarised): 1.9 min on 16 vCPUs (AMD EPYC).", "Together these used 1.8 vCPU-hours."]}}